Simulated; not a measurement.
{"formula": "Ba2Au4SnGe3", "space_group": "P-4m2", "property": "electric field gradients and quadrupole couplings", "method": {"name": "r²SCAN", "program": "dft", "known_error": "In our tests on 74 crystals, 83 quadrupole couplings of various elements lay typically 10% from the measured ones, and within 25% four times in five, though small ones can be far off."}, "notes": ["Spin–orbit coupling is left out, which can move the gradients at and beside Au and Sn. In our tests it moved some heavy elements' by next to nothing, and Bi's in Bi₂Se₃ by over half."], "caution": "Some of these results are doubtful; see the notes after them.", "values": {"sites": null}, "structure": {"cell": {"a": 4.657, "c": 10.897}, "sites": [["Ba", "2g", 0, 0.5, 0.2409], ["Au", "1a", 0, 0, 0], ["Au", "1b", 0.5, 0.5, 0], ["Au", "2g", 0, 0.5, 0.6382], ["Sn", "1c", 0.5, 0.5, 0.5], ["Ge", "1d", 0, 0, 0.5], ["Ge", "2g", 0, 0.5, 0.8782]], "relaxed_in": "r²SCAN", "starting_structure": "a calculated one from the Alexandria database"}, "ground_state": {"method": "r²SCAN", "program": "dft", "energy_above_hull_meV_per_atom": 15, "magnetic_order": "none"}, "notes_on_the_results": {"notes": ["The gradients are for atoms at rest. Vzz is the tensor's principal value of largest size, in 10²¹ V/m², and η its asymmetry. C_Q is the size of eQVzz/h, for ¹⁹⁷Au, which has spin 3/2 and Q = +547 mb (Stone, IAEA, INDC(NDS)-0833, 2021). A site's number counts its element's sites in the structure's order. None is given as a value, since a gradient at Au didn't settle.", "At Au1, Vzz = −1.15 along c and η = 0, so ¹⁹⁷Au has C_Q = 15.1 MHz and its NQR line at 7.57 MHz. A coarser mesh of k-points changes it by 9%.", "The gradient at Au2 didn't settle, since its Vzz of about −0.54 changes by 0.24 on a coarser mesh of k-points.", "At Au3, Vzz = +6.14 at right angles to c and η = 0.84, so ¹⁹⁷Au has C_Q = 81.2 MHz and its NQR line at 45.1 MHz.", "By Löwdin's projections, Au1's d orbitals hold 9.61 electrons, and dxy + dx²−y² − (dxz + dyz)/2 − dz² is +0.01, with z along the axis of Vzz; Au3's d orbitals hold 9.58 electrons, and dxy + dx²−y² − (dxz + dyz)/2 − dz² is −0.01, with z along the axis of Vzz. These counts move charge from anions to cations, so they compare only between sites with like neighbours, and to about 0.03 electron. A positive imbalance makes Vzz more positive, but uneven p orbitals, which aren't counted, often outweigh it.", "Vzz at other sites: Ba +3.15, Sn −14.5, Ge1 −8.16, Ge2 +1.55.", "At another element's site that isn't called unsure, a coarser mesh of k-points may change the gradient by up to a quarter, or by 0.04 × 10²¹ V/m² where it is small."]}, "run_times": {"this_property": ["r²SCAN single point with electric field gradients (10 atoms, 1,620 k-points, 800 eV cutoff): 1.9 min on 16 vCPUs (AMD EPYC).", "r²SCAN single point with electric field gradients (10 atoms, 768 k-points, 800 eV cutoff): 2.5 min on 4 vCPUs (AMD EPYC).", "r²SCAN single point (10 atoms, 384 k-points): 49 s on 4 vCPUs (AMD EPYC).", "Together these used 45 vCPU-minutes."]}}